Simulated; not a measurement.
{"formula": "C24H26N4O6S2", "space_group": "P-1", "property": "band gap under pressure", "method": {"name": "r²SCAN+rVV10, from cells of slightly less and more volume with the shape and atoms relaxed, at 0 K", "program": "dft", "known_error": "In our tests of r²SCAN on nine mostly stiff crystals without moments, the gap's dE/d ln V was on average 1.0 eV from the measured one and its dE/dP 7 meV per GPa, though a soft crystal's error per GPa can be many times that."}, "notes": ["The remaining notes are on the crystal's structure and ground state.", "In a crystal of molecules, the gap in r²SCAN+rVV10 was typically 35 to 45% narrower than by G₀W₀ in our tests."], "caution": "Some of these results are doubtful; see the notes after them.", "values": {"gap_slope_with_pressure_meV_per_GPa": null, "gap_slope_with_log_volume_eV": null, "least_direct_gap_slope_with_log_volume_eV": null, "hydrostatic_bulk_modulus_GPa": null}, "structure": {"cell": {"a": 6.658, "b": 7.345, "c": 12.322, "alpha": 96.37, "beta": 103.19, "gamma": 98.48}, "sites": [["C", "2i", 0.013, 0.4194, 0.028], ["C", "2i", 0.0954, 0.106, 0.132], ["C", "2i", 0.0896, 0.8216, 0.8668], ["C", "2i", 0.1285, 0.6682, 0.9172], ["C", "2i", 0.1642, 0.1642, 0.4551], ["C", "2i", 0.2115, 0.4684, 0.3804], ["C", "2i", 0.2313, 0.1978, 0.0759], ["C", "2i", 0.284, 0.3044, 0.403], ["C", "2i", 0.3165, 0.5966, 0.3286], ["C", "2i", 0.4271, 0.6014, 0.6798], ["C", "2i", 0.4676, 0.2728, 0.3733], ["C", "2i", 0.4965, 0.5608, 0.2976], ["H", "2i", 0.0352, 0.8844, 0.2144], ["H", "2i", 0.0248, 0.0855, 0.3929], ["H", "2i", 0.0708, 0.498, 0.4039], ["H", "2i", 0.1107, 0.2307, 0.5244], ["H", "2i", 0.2008, 0.8892, 0.8251], ["H", "2i", 0.2863, 0.9253, 0.1905], ["H", "2i", 0.2591, 0.7243, 0.3141], ["H", "2i", 0.27, 0.6146, 0.9139], ["H", "2i", 0.2593, 0.0641, 0.4878], ["H", "2i", 0.2913, 0.3932, -0.0174], ["H", "2i", 0.2845, 0.6273, 0.7023], ["H", "2i", 0.3746, 0.1523, 0.0666], ["H", "2i", 0.4724, 0.8534, 0.6098], ["O", "2i", 0.1532, 0.2869, 0.7405], ["O", "2i", 0.4625, 0.3669, 0.8976], ["O", "2i", 0.4343, 0.1036, 0.7536], ["N", "2i", 0.139, 0.9553, 0.1781], ["N", "2i", 0.1854, 0.3441, 0.027], ["S", "2i", 0.3778, 0.2862, 0.7775]], "relaxed_in": "r²SCAN+rVV10", "starting_structure": "a measured one from the Crystallography Open Database"}, "ground_state": {"method": "r²SCAN+rVV10", "program": "dft", "energy_above_hull_meV_per_atom": 179, "band_gap_eV": 2.0, "magnetic_order": "none"}, "notes_on_the_results": {"notes": ["Under pressure the cell's shape doesn't follow smoothly, so the numbers that follow may be far off, and don't count as results. With 2% less and more volume (steps of 0.02 in ln V), and the shape and atoms relaxed, the pressure changes by +0.28 and −0.23 GPa, which is a bulk modulus of 12.8 GPa. Each 1% of volume changes a by 0.37%, b by 0.30% and c by 0.26%, and the angles too. The r²SCAN+rVV10 gap changes by −21 meV when squeezed and by +19 meV when stretched, so dE/d ln V is 0.98 eV and dE/dP is −76.3 meV per GPa. The least direct gap changes by −10 meV when squeezed and by +10 meV when stretched, so its dE/d ln V is 0.52 eV and its dE/dP is −40.9 meV per GPa.", "The remaining notes are on the crystal's structure and ground state.", "Its volume ends 7% smaller than in the measured structure from which it began. The calculation leaves out thermal and zero-point expansion."]}, "run_times": {"this_property": ["r²SCAN+rVV10 relaxation in a fixed cell, 11 runs (62 atoms, 80 k-points): from 35 s (4 steps) to 3.0 min (10 steps) on 16 vCPUs, summing to 18 min.", "r²SCAN+rVV10 single point with band energies, 3 runs (62 atoms, bands at 60 k-points): from 16 s (18 k-points) to 48 s (24 k-points) on 16 vCPUs (Intel Xeon), summing to 84 s.", "Together these used 5.3 vCPU-hours."]}}